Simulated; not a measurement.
{"property": "charge levels of a point defect", "host": "germanium", "formula": "Ge", "space_group": "Fd-3m", "defect": "C on a site of Ge", "symbol": "C_Ge", "method": "The defects' values and the gaps are calculated by DFT, and not measured. The main ones are the hybrid HSE06's, with r²SCAN's beside them where those were obtained. The program is the DFT code, a plane-wave PAW code, at 420 eV, with one mean-value k-point in each supercell. In every functional the cell is held at r²SCAN's lattice, and the host's sites and the distances between them are r²SCAN's. At each charge r²SCAN relaxed many starts in the small cell (sites, bonds made or broken, spins and random moves), and the best of those in the main cell. HSE06 then relaxed the best few at the charges that might be stable, with further starts where a carrier might settle on one atom. In the main cell the lowest states' energies add r²SCAN's change from that k-point to a 2×2×2 mesh. Charged cells have Kumagai and Oba's correction (Phys. Rev. B 89, 195205), by our own code, with the static permittivity. Band edges are the perfect crystal's in the same functional, a hybrid's from a coarse mesh plus r²SCAN's change to a fine one, and they aren't shifted to the measured gap. As a check of the size, r²SCAN's lowest structures were relaxed again in the large cell. There is no spin–orbit coupling, dispersion term or vibrational energy. Each run's spin is collinear and fixed. Open shells with no net spin were tried only on dangling bonds in a covalent crystal, or where some moments had turned over by themselves. Holes on separate anions were mostly tried only with parallel spins, so their net spin is undecided.", "known_error": "Against 60 measured levels of pairs, most of them in Si and none a deep one in an oxide, this method's HSE06 missed by 0.09 eV on average and by at most 0.42, so close levels or spins may be in the wrong order, and 14 of the 60 came out metastable or at or beyond a band's edge. Against 18 measured binding energies HSE06 missed by 0.21 eV on average and by at most 0.74, nearly always binding too strongly. Other functionals' values weren't checked against measurements. Levels in wide-gap oxides and nitrides are probably less sure, since they move with the share of exact exchange. The large cell moved about 95% of r²SCAN's levels and bindings by 0.09 eV or less, though it tends to move a layered host's further. Searching 61 defects again, with three times the random moves, found a lower state in HSE06 for 5 of them, by 0.2 to 0.5 eV, and at 7 of 183 stable charges.", "definitions": "Each charge has the lowest sites, shape and spin that were found for it, so a level may join states on unlike sites. Levels are thermodynamic. Stable charges, structures and unlabelled values are HSE06's. A level at or just beyond an edge is of a localised state, and may lie inside the real gap, above all where HSE06's is too narrow. Another functional's values are for the same charges, from its own valence band, and may lie outside its own gap. They're left out where no such state was obtained in it, or its lowest isn't counted. A state isn't counted if a carrier has over 30% of its weight spread on the far half of the atoms, so shallow, hydrogen-like levels are missing, and such a donor or acceptor shows as charged across the gap. Nor is one in which the host breaks down at an extreme charge, by joining its anions with more holes than the parts bring or by further atoms leaving their sites, though most that have a milder charge's shape do count, as do most pairs with v_O at +2. Such states weren't searched in full. A state's energy is its cell's less the perfect cell's, with its electrons exchanged at the valence band's top and no reservoir for its atoms. Its nearest atoms are in Å from its middle. An atom's moment is the spin in its share of the cell, which can be a neighbour's dangling bond's. A small v is a vacancy.", "notes_with_values_in_HSE06_unless_they_name_another_method": [], "band_gap_eV": {"HSE06": 0.75, "r2SCAN": 0.35}, "stable_charges_in_HSE06": [0], "charge_transition_levels": [], "states": [{"method": "HSE06, with r²SCAN's change to the finer mesh in its energy", "charge": 0, "stable_for_fermi_levels_eV": [0.0, 0.75], "net_spin_μB": 0, "structure": "One C lies on a 4-fold site of Ge, with 4 Ge at 2.10 Å.", "energy_eV": {"HSE06": 4047.43}, "of_which_Kumagai_Oba_correction_eV": 0, "nearest_atoms": ["C 0.00 0.00 0.00", "Ge 1.21 1.21 1.21", "Ge 1.21 -1.22 -1.21", "Ge -1.22 1.21 -1.21", "Ge -1.21 -1.21 1.21"]}], "search": {"charges_tried": [-2, -1, 0, 1, 2], "r2SCAN_relaxations_in_the_small_cell": 199, "r2SCAN_relaxations_in_the_main_cell": 7, "HSE06_relaxations": 1}, "host_crystal": {"lattice": "relaxed in r²SCAN", "primitive_cell_Å": ["0.0000 2.8377 -2.8377", "-2.8373 -2.8377 0.0000", "0.0000 2.8377 2.8377"], "atoms_Å": ["Ge -2.1280 0.7094 -2.1283", "Ge -0.7093 2.1283 2.1283"], "static_permittivity_in_r2SCAN_xx_yy_zz": [17.6, 17.6, 17.6], "supercells": {"small": {"atoms": 64, "nearest_image_Å": 11.3}, "main": {"atoms": 216, "nearest_image_Å": 17.0, "matrix": [[3, 6, 3], [3, 0, 3], [3, 0, -3]], "k_point": [0.23, -0.23, -0.25]}, "large": {"atoms": 440, "nearest_image_Å": 23.7}}}, "run_times": ["search of many r²SCAN relaxations, four at a time, in the small cell, 5 runs (64 atoms): 784 to 1,412 s each on 16 vCPUs (AMD EPYC).", "r²SCAN relaxation, in the main cell: 79 s on 32 vCPUs (AMD EPYC).", "r²SCAN relaxation, in the main cell, 7 runs: 6 to 15 s each on one H100.", "HSE06 band edges, in the primitive cell (2 atoms): 10 s on 32 vCPUs (AMD EPYC).", "r²SCAN band edges, in the primitive cell, 2 runs (2 atoms): 6 to 20 s each on 32 vCPUs (AMD EPYC).", "HSE06 relaxation, in the main cell, 2 runs: 16 to 18 s each on one H100.", "r²SCAN single point, in the main cell on 2×2×2 k-points: 239 s on 32 vCPUs (AMD EPYC).", "r²SCAN single point, in the main cell on 2×2×2 k-points, 2 runs: 11 s each on one H100.", "r²SCAN single point, in the main cell: 5 s on one H100.", "r²SCAN relaxation, in the large cell, 2 runs: 14 to 16 s each on one H100."]}